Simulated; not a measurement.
{"formula": "La2Cu7Al12", "space_group": "P-3", "property": "Bader charges", "method": {"name": "r²SCAN, with Bader's analysis of the density", "program": "our DFT code", "known_error": "In our tests on over 100 crystals, our DFT code's and VASP's mean charges of an element differed by 0.01 e in the median, and by about 0.3 e at most, in perchlorates, where our DFT code's match a calculation with all the electrons."}, "notes": ["Sites are numbered by element in the order of the structure's list, and are given only where an element's atoms differ by 0.05 e or more.", "A Bader charge is not an oxidation state: in a salt it's usually smaller, and in an alloy it also counts how the atoms share the space.", "Our own script averages the atoms' charges, and gives any maximum of the density on a bond between two like atoms of a non-metal or metalloid to those atoms.", "Electrons between the atoms, as in an electride, count as an atom's unless the density has a maximum there."], "values": {"mean_charges_e": {"La": 1.4, "Cu": -2.41, "Al": 1.17}, "charges_of_unlike_sites_e": {"Cu1": -1.9, "Cu2": -2.49, "Al1": 1.1, "Al2": 1.24}, "mean_basin_volumes_Å3": {"La": 21.6, "Cu": 24.7, "Al": 11.0}}, "structure": {"cell": {"a": 10.02, "c": 4.011}, "sites": [["La", "2d", "1/3", "2/3", 0.2408], ["Cu", "1a", 0, 0, 0], ["Cu", "6g", 0.111, 0.4045, 0.7433], ["Al", "6g", 0.0515, 0.6199, 0.7486], ["Al", "6g", 0.1192, 0.8537, 0.2423]], "relaxed_in": "r²SCAN", "starting_structure": "a calculated one from the Alexandria database"}, "ground_state": {"method": "r²SCAN", "program": "our DFT code", "energy_above_hull_meV_per_atom": 62, "magnetic_order": "none"}, "run_times": {"this_property": ["Our DFT code, r²SCAN single point with Bader charges (21 atoms, 300 k-points): 26 s on 16 vCPUs (AMD EPYC)."]}}